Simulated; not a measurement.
{"formula": "Pa3UN7", "space_group": "Cmcm", "property": "band gap", "method": {"name": "HSE06, without phonons or spin–orbit coupling, but for the values that name the coupling", "program": "dft", "known_error": "In our three tests on gaps that end in an empty f level, HSE06 without spin–orbit coupling lay 0 to 1.1 eV above the measured optical gap."}, "notes": ["The change that spin–orbit coupling makes to the gap is from HSE06 made self-consistent with it.", "Coordinates of k are in the reciprocal axes of the conventional cell.", "The remaining notes are on the crystal's structure and ground state.", "Few compounds of Pa have been made, so a missing competing phase is likelier than usual.", "In our tests against measurement, r²SCAN bound U₂N₃ too strongly, by 0.12 to 0.15 eV per atom, though it had UN's formation energy right."], "values": {"band_gap_eV": 2.35, "gap_type": "indirect", "valence_top_at": "zone-boundary point k = (0, 1, 0)", "conduction_bottom_at": "zone-boundary point k = (0.5, 0.5, 0.5)", "least_direct_gap_eV": 2.39, "least_direct_gap_at": "zone-boundary point k = (0, 1, 0)", "band_gap_with_spin_orbit_eV": 2.32, "gap_type_with_spin_orbit": "indirect, but nearly direct", "least_direct_gap_with_spin_orbit_eV": 2.33}, "structure": {"cell": {"a": 7.607, "b": 10.792, "c": 7.588}, "sites": [["Pa", "4a", 0, 0, 0], ["Pa", "8g", 0.2341, 0.261, 0.25], ["U", "4b", 0, 0.5, 0], ["N", "4c", 0, 0.1341, 0.25], ["N", "4c", 0, 0.4037, 0.25], ["N", "4c", 0, 0.871, 0.25], ["N", "16h", 0.2199, 0.3755, 0.5242]], "relaxed_in": "r²SCAN", "starting_structure": "a calculated one from the Alexandria database"}, "ground_state": {"method": "r²SCAN", "program": "dft", "energy_above_hull_meV_per_atom": 13, "band_gap_eV": 1.42, "band_gap_with_spin_orbit_eV": 1.29, "magnetic_order": "none"}, "run_times": {"this_property": ["HSE06 single point with band energies, 2 runs (22 atoms): 48 s (3×3×3 k-mesh, bands at 2 k-points) and 1.8 min (48 k-points, bands at 3 k-points) on 16 vCPUs (AMD EPYC).", "HSE06+SOC single point with band energies (22 atoms, 3×3×3 k-mesh, bands at 2 k-points): 14 min on 16 vCPUs (Intel Xeon).", "Together these used 4.5 vCPU-hours."]}}